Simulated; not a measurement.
{"formula": "Li2CrP2O7", "space_group": "P2_1", "property": "relaxed structure and formation energy", "method": {"name": "r²SCAN+U (U = 1 eV on Cr)", "program": "dft", "known_error": "On oxides and halides with a U in our tests, it missed measured formation enthalpies by 0.03 eV per atom and volumes by 1% on average. Its competing phases and elements may have used any of our builds. Put on one zero, their energies agreed within 0.13 meV per atom in nine of ten, but about one magnetic run in fifty ended in another state."}, "notes": ["A learned potential took the relaxation's first steps, and DFT finished it. No distortion of lower symmetry was looked for, except any that an order of spins or orbitals brings, so the crystal may be unstable against one.", "The hull is built from a list of measured and predicted phases of these elements, in the same method. Most of those were relaxed by a learned potential and then loosely by DFT, which in a few left the potential's cell as it was.", "The energies of the metals with a U, and of O₂, F₂ and Cl₂, each have a shift that is fitted to measured formation enthalpies.", "A label such as Li1 counts that element's sites, in the structure's order.", "The formation energy is relative to bcc Li, Cr's fitted energy, black P (measured enthalpies usually start from red P or else from white P, which lies higher) and O₂'s fitted energy.", "In our tests on oxides, the gap in r²SCAN with a U missed measured ones by 0.5 eV on average, and was about as often too wide as too narrow.", "r²SCAN+U can choose the wrong magnetic order, or give one to a crystal that really has none."], "caution": "Some of these results are doubtful; see the notes after them.", "structure": {"cell": {"a": 5.279, "b": 8.479, "c": 7.025, "beta": 110.07}, "sites": [["Li", "2a", 0.0864, 0, 0.3655], ["Li", "2a", 0.26, 0.824, 0.0988], ["Cr", "2a", 0.042, 0.1422, 0.7323], ["P", "2a", 0.3264, 0.4378, 0.0706], ["P", "2a", 0.3328, 0.3423, 0.4783], ["O", "2a", 0.1283, 0.3567, 0.8824], ["O", "2a", 0.1379, 0.4762, 0.4713], ["O", "2a", 0.2037, 0.5941, 0.1042], ["O", "2a", 0.2233, 0.1868, 0.526], ["O", "2a", 0.3323, 0.3188, 0.2511], ["O", "2a", 0.3836, 0.873, 0.383], ["O", "2a", 0.3921, 0.9532, 0.934]], "relaxed_in": "r²SCAN+U (U = 1 eV on Cr)", "before_relaxation": {"source": "a calculated one from the Materials Project", "space_group": "P2_1", "cell": {"a": 5.285, "b": 8.591, "c": 7.165, "beta": 110.14}, "sites": [["Li", "2a", 0.0744, 0, 0.3611], ["Li", "2a", 0.2558, 0.8226, 0.0957], ["Cr", "2a", 0.037, 0.142, 0.7289], ["P", "2a", 0.3331, 0.4371, 0.0735], ["P", "2a", 0.3405, 0.3409, 0.4782], ["O", "2a", 0.1377, 0.3545, 0.8872], ["O", "2a", 0.1597, 0.4803, 0.4794], ["O", "2a", 0.2061, 0.5923, 0.103], ["O", "2a", 0.2155, 0.1888, 0.5183], ["O", "2a", 0.338, 0.3195, 0.2525], ["O", "2a", 0.3699, 0.8618, 0.3843], ["O", "2a", 0.3817, 0.9539, 0.9282]]}}, "values": {"formation_energy_eV_per_atom": -2.477, "energy_above_hull_meV_per_atom": 45, "band_gap_eV": 2.55, "gap_is_direct": true, "least_direct_gap_eV": 2.55, "density_g_per_cm3": 2.7, "volume_Å3_per_atom": 12.31, "magnetic_order": "ferromagnetic", "kind_of_order_is_decided_in_this_method": false, "net_moment_μB_per_formula_unit": 4.0, "dimensions_of_bonding": 3, "is_polar": true, "nearest_neighbours_Å": {"P–O": 1.5, "Li–O": 1.87, "Cr–O": 2.0}, "neighbours": {"Li1 and Li2": "4 O at 1.87 to 2.12 Å [LiO₄, with angles of 84 to 160°]", "Cr": "6 O (4 at 2.00 to 2.07, 1 at 2.49 and 1 at 2.88 Å) and 1 Li at 2.76 Å [2 more O at 3.41 to 3.50 Å]", "P1 and P2": "4 O at 1.50 to 1.61 Å", "O1": "1 P at 1.54 Å, 1 Cr at 2.07 Å and 2 Li at 2.11 and 2.12 Å", "O2, O3 and O4": "1 P at 1.52 to 1.53 Å, 1 Li at 1.92 to 1.97 Å and 1 Cr at 2.00 to 2.05 Å", "O5": "2 P at 1.61 Å (134° apart)", "O6": "1 P at 1.50 Å, 2 Li at 1.87 and 1.92 Å and 1 Cr at 2.88 Å", "O7": "1 P at 1.50 Å, 1 Li at 1.89 Å and 1 Cr at 2.49 Å"}, "shortest_distances_of_other_pairs_Å": {"Li–Li": 2.78, "Cr–P": 3.21}, "lowest_mixture_of_other_formulas": [{"formula": "Li3Cr2(PO4)3", "space_group": "R-3", "share_of_atoms": 0.667, "formation_energy_eV_per_atom": -2.554, "structure_is_from": "the Materials Project"}, {"formula": "LiCrP2O7", "space_group": "P2_1", "share_of_atoms": 0.183, "formation_energy_eV_per_atom": -2.537, "structure_is_from": "the Materials Project"}, {"formula": "Li3PO4", "space_group": "Pmn2_1", "share_of_atoms": 0.133, "formation_energy_eV_per_atom": -2.662, "structure_is_from": "the Materials Project"}, {"formula": "P", "share_of_atoms": 0.017}], "energy_above_that_mixture_meV_per_atom": 45}, "notes_on_the_results": {"notes": ["Another state ties with parallel spins, which are shown by convention.", "The lowest orders that were compared lie within 1 meV per magnetic atom of each other, so in this method the crystal would order only below about 10 K, if at all, unless other pairs of spins couple more strongly.", "Through its 4 O, Li1 shares edges with 1 Li and 2 Cr, and corners with 4 P. Through its 4 O, Li2 shares a face with 1 Cr, an edge with 1 Li, and corners with 1 Cr and 4 P. Through its 6 O, Cr shares a face with 1 Li, edges with 2 Li, and corners with 1 Li and 6 P. Through its 4 O, each P shares corners with 4 Li, 3 Cr and 1 P (P–O–P 134°).", "Another structure of this formula, one from the Materials Project in space group C2/c, lies 23 meV per atom below the crystal. That structure has a formation energy of −2.500 eV per atom and 12.6 Å³ per atom, and is listed with 24 atoms in its primitive cell. On its own mesh of k-points, that structure's gap is 3.6 eV in r²SCAN+U (a full calculation may find another magnetic order, and a gap that differs by about 1 eV).", "The magnetic order is undecided, since the lowest states are too close to rank with confidence.", "The gap depends on the order: in r²SCAN+U and on the same k-points, another state, with opposed spins and no net moment, has a gap that is 0.12 eV wider.", "Occupations of the d shells' natural orbitals, out of 1 for each spin, with U = 1 eV on Cr: Cr, majority 0.99 × 3, 0.96, 0.21 and minority 0.15, 0.06, 0.05, 0.04, 0.03.", "The electrons with a U may settle in several states, and this is the lowest that a search found in this cell.", "The band gap is direct, at the zone-boundary point k = (0.5, 0, −0.5). Both edges of the gap belong to the majority spin. Here k is in the reciprocal axes of the conventional cell."]}, "run_times": {"relaxation_and_ground_state": ["The learned potential PET-OMat, first guess at the structure, which DFT may not use (24 atoms): 16 s on 4 vCPUs (AMD EPYC).", "r²SCAN+U single point, 14 runs (spin-polarised): from 8 s (48 atoms, 12 k-points, light settings) to 56 s (48 atoms, 72 k-points) on 16 vCPUs, summing to 4.2 min.", "r²SCAN+U single point, 6 runs (24 atoms, spin-polarised, light settings): from 29 s to 33 s (both of those: 20 k-points) on 4 vCPUs (Intel Xeon), summing to 3.1 min.", "r²SCAN+U search for the lowest filling of the orbitals, 2 runs (24 atoms, 12 k-points, spin-polarised, light settings): 19 to 36 s each on 4 vCPUs (Intel Xeon).", "r²SCAN+U relaxation (24 atoms, 40 k-points, spin-polarised, 7 steps): 20 s on 16 vCPUs (AMD EPYC).", "r²SCAN+U single point with band energies, 2 runs (24 atoms, 144 k-points, spin-polarised): 37 s (bands at 5 k-points) and 72 s (bands at 99 k-points) on 16 vCPUs (Intel Xeon).", "Together these used 2.0 vCPU-hours."]}}